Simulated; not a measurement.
{"fragment": "NH3", "formula": "H3N", "covered_by": "(EtCp)*, 3 in the cell, or 1.8 a nm²", "abbreviations": {"EtCp": "ethylcyclopentadienyl, C7H9"}, "face": "Ru(10-15)", "about": "Part of a network of reactions for the thermal atomic layer deposition of Ru on itself. The slab was cut from the crystal at rev-vdW-DF2's lattice (a = 2.711, c = 4.276 Å), and is 7.2 Å thick, with its lowest 50% of atoms held. It has narrow (0001) terraces, between steps of both close-packed sorts. In rev-vdW-DF2's tests of this slab with Cl, CO and an adatom, a finer k-mesh than the energies' moved an energy of adsorption by up to 0.01 eV (0.6%), a wider cell (where the site was the same) by 0.01 eV (0.6%), and more held layers by 0.13 eV (7.0%), where the percentages are of those energies' mean size.", "method": "Plane-wave PAW DFT in our DFT code. rev-vdW-DF2 made the structures and vibrations, from starts that learned potentials proposed, and r²SCAN+rVV10, optB88-vdW and RPBE are single points on those structures. optB88-vdW is close kin to rev-vdW-DF2, so their agreement shows little. RPBE has no dispersion, so it binds large fragments too weakly, to the slab and to each other. A star marks what is adsorbed. Energies are electronic, with no zero-point energy unless they say so. PET-MAD ran with D3 dispersion. The slab is Ru100, with its lowest 50 atoms held, in a cell of 1.69 nm² by 25 Å, with a dipole correction. Its k-mesh is 2×2 shifted for structures and 2×2 shifted for energies, which are extrapolated from a Gaussian smearing of 0.2 eV. Each energy had a search for lower electronic states. rev-vdW-DF2's also tested for a magnet, and the other methods have spin only where it found one. In a bond or a structure the slab's atoms are marked (s) and the layer's (l), and z is from the slab's highest atom under the layer alone. Atoms count as bonded within 1.22 times the sum of their covalent radii plus 0.1 Å, and hollows of different stacking aren't told apart. Wavenumbers are with the slab held still, so by the reduced mass the stretch of a bond to one of its atoms is too low, by up to about half where that atom is much the lighter. The layer is held still too, so the stretch of a heavy atom's bond to one of its light atoms can be several times too low. The layer's copies are spectators, and whatever the equation names is added to them. Every structure has that same count, which stay whole on the slab but are arranged anew, and its energy is taken against the layer alone, as its own search arranged it, which needn't be the lowest way. What is added can squeeze the spectators into the rest of a small cell, which can cost more than on a wide face at this coverage. Only a metal atom that is added, bare or in a complex, may bond to spectators, and not if one of its ligands is their like. Any other bond to one counts as another species, and so as another step. Whether such a layer would form, or last at a process's temperature, isn't tested here.", "the_layer_alone_in_rev-vdW-DF2": {"copies_by_their_bonds": {"C to 1 Ru (×4)": 2, "C to 1 Ru (×5)": 1}}, "known_errors": ["Against 9 binding energies of H, O and small molecules on Ru, Rh and Ir, derived from measurements, the mean absolute error was 0.33 eV (29% of the mean size) in rev-vdW-DF2, 0.49 (43%) in r²SCAN+rVV10, 0.33 (29%) in optB88-vdW and 0.29 (25%) in RPBE. In rev-vdW-DF2, all of them were too strong. RPBE's error is mostly that of NH₃ and two alkanes, which it binds too weakly or not at all. In rev-vdW-DF2, 7 differences between them of over 0.2 eV (0.61 on average) were 25% off, and 100% had the right sign. So rev-vdW-DF2 missed our pass mark (0.2 eV and 25%, with differences under 50% off and 85% right in sign). Trends between faces are barely tested. No measured case had a halogen, a precursor or a large ligand, or was on Mo or a compound.", "That check is of clean faces. Among spectators only two values were checked, water's binding among O on Ru and CO's barrier to burning among O on Rh (with 0.44 of a layer, against the measured 0.5), and the mean absolute error was 0.18 eV (20% of the mean size) in rev-vdW-DF2, 0.33 (37%) in r²SCAN+rVV10, 0.18 (21%) in optB88-vdW and 0.27 (30%) in RPBE. These are too few for a pass.", "A lower arrangement may exist. A fragment that is no step's reactant has seldom had such a start.", "Of 161 random states and tops on covered faces, a search twice as long from another seed found one lower by over 0.1 eV for 29 (18%), by 1.12 eV at most, and only a higher one for 25. It found one for 1 of the 2 that had none.", "In 14 random cases with no spin in the narrower cells, VASP's r²SCAN+rVV10 gave the saddles' heights over their two ends within 0.008 eV of this program's on average (1.0% of their mean size), and 0.04 eV at worst."], "search": "The learned potential PET-MAD relaxed 66 starts, and then 32 changes to the lowest. Another learned potential relaxed the lowest again. DFT relaxed 4 of the proposed structures.", "reaction": "NH3(g) → NH3*", "its_energy_eV": {"covered": {"rev-vdW-DF2": -0.99, "r²SCAN+rVV10": -1.09, "optB88-vdW": -1.02, "RPBE": -0.27, "range": "0.82 eV, 97% of their mean size (0.10 eV without RPBE)", "signs": "agree"}, "clean": {"rev-vdW-DF2": -1.35, "r²SCAN+rVV10": -1.48, "optB88-vdW": -1.33, "RPBE": -0.85}}, "rise_from_the_clean_face_eV": {"rev-vdW-DF2": 0.36, "r²SCAN+rVV10": 0.39, "optB88-vdW": 0.31, "RPBE": 0.57, "range": "0.26 eV, 64% of their mean size (0.08 eV without RPBE)", "signs": "agree"}, "in_rev-vdW-DF2": {"bonded": "N to 1 Ru", "bonded_on_the_clean_face": "N to 1 Ru", "bonds_to_the_slab_Å": {"N1–Ru(s)": [2.22]}, "own_bonds_Å": {"N1–H2": 1.03, "N1–H3": 1.02, "N1–H4": 1.02}, "bader_charge_e": 0.09, "bader_charges_e": {"N1": -1.03, "H2": 0.39, "H3": 0.37, "H4": 0.37}, "work_function_eV": {"the_layer_alone": 3.8, "with_it": 3.55}, "wavenumbers_cm-1": "96 125 156 310 541 551 1111 1560 1575 3247 3377 3439", "to_the_nearest_spectators_Å": ["H3–H(l) 2.39", "H2–H(l) 2.42", "H3–H(l) 2.60"], "structure_Å": "N1 0.00 0.00 1.82; H2 -0.97 -0.02 1.46; H3 0.24 -0.94 2.14; H4 0.04 0.65 2.61; Ru(s) 1.17 0.57 0.02; H(l) 2.61 -0.93 2.48; H(l) -2.76 1.58 1.73; H(l) -1.72 -2.66 2.13"}, "notes": ["Some of the clean face's values are from a cell of another width."], "run_times": ["a search for a fragment's layers with the learned potential PET-MAD (260 atoms): 8,901 s on 16 vCPUs (AMD EPYC).", "anneals by molecular dynamics, and relaxations with a learned potential, and not DFT (148 atoms): 145 s on one shared H100.", "relaxations with a learned potential, and not DFT, 2 runs (148 to 152 atoms): 2 to 3 s each on one shared H100.", "rev-vdW-DF2 relaxation of a slab in our DFT code, 8 runs (148 to 152 atoms): 386 to 1,355 s each on 16 vCPUs (AMD EPYC, Intel Xeon).", "rev-vdW-DF2 single point on a slab in our DFT code, with a search for lower electronic states, 4 runs (148 to 152 atoms): 83 to 1,580 s each on 16 vCPUs (AMD EPYC, Intel Xeon).", "a search for a fragment's poses with the learned potential PET-MAD (104 atoms): 125 s on 16 vCPUs (Intel Xeon).", "a search for a fragment's poses among spectators with the learned potential PET-MAD (152 atoms): 836 s on 16 vCPUs (Intel Xeon).", "r²SCAN+rVV10 single point on a slab in our DFT code, with a search for lower electronic states, 2 runs (148 to 152 atoms): 333 to 457 s each on 16 vCPUs (AMD EPYC).", "optB88-vdW single point on a slab in our DFT code, with a search for lower electronic states, 2 runs (148 to 152 atoms): 184 to 291 s each on 16 vCPUs (Intel Xeon).", "RPBE single point on a slab in our DFT code, with a search for lower electronic states, 2 runs (148 to 152 atoms): 71 to 281 s each on 16 vCPUs (AMD EPYC, Intel Xeon).", "rev-vdW-DF2 force constants of an adsorbate by finite differences in our DFT code (152 atoms): 3,130 s on 16 vCPUs (Intel Xeon)."]}